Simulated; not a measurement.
{"formula": "InAlS3", "space_group": "Cmc2_1", "property": "lattice thermal conductivity", "of": {"temperature_K": 300}, "method": {"name": "the phonons' Boltzmann equation with three-phonon, four-phonon and isotope scattering, and wave-like tunnelling between branches, on forces from r²SCAN+rVV10", "program": "The DFT code, phono3py 4.13 and FourPhonon 1.3, with our own scripts for the force constants", "known_error": "In our test of r²SCAN+rVV10 near 300 K on 14 crystals of layers or chains, and none of molecules, it was typically a factor of 1.4 from the measured value, and mostly too high."}, "notes": ["The crystal is taken as perfectly ordered, and any mixing of its elements on one kind of site, as in a solid solution, would usually lower the conductivity, and greatly if their masses differ widely.", "The conductivity is a mean over directions, for the perfect lattice as it is at 0 K, whether or not that survives to this temperature.", "The force constants were fitted to the forces in 142 randomly displaced supercells, with Born charges found by perturbation theory with r²SCAN.", "Across weak bonds the value is the least sure: in three layered crystals, other random supercells moved it by 11 to 24%, and the ratio of the best direction to the worst by up to 37%.", "The strongest bonds set the cubic forces' share, which says little of a loosely held atom.", "The carriers' medians are weighted by the heat that each mode carries, and that of the free path needn't be the product of the other two. These medians follow whichever modes still carry the heat, so more scattering can raise them.", "The carriers' speed along a direction is only its part that way, and the figures that name no direction are of the mean.", "Branches are counted from the lowest at each wavevector.", "The phonons' mesh has 918 wavevectors, and a listed mode's share of the heat is that of all its equivalent wavevectors together. The modes nearest Γ also stand for the longer waves that the mesh misses, so their shares, and those of the lowest frequencies, depend on the mesh.", "Tunnelling between branches is in the conductivity, and is left out of the shares of the heat and of the medians.", "An element's sites are numbered in the order in which the structure lists them.", "Wavevectors q are in the reciprocal axes of the conventional cell. After ≡ comes the shortest equivalent one.", "The remaining notes are on the crystal's structure and ground state.", "The gap in r²SCAN+rVV10 is typically 20 to 30% too narrow, by our tests."], "caution": "Some of these results are doubtful; see the notes after them.", "values": {"conductivity_W_per_m_K": 5.5, "conductivity_by_axis_W_per_m_K": {"a": 8.1, "b": 1.4, "c": 7.1}, "isotopically_pure_conductivity_W_per_m_K": 5.6, "conductivity_in_100_nm_grains_W_per_m_K": 2.9, "conductivity_by_axis_within_one_100_nm_grain_W_per_m_K": {"a": 4.8, "b": 0.56, "c": 3.4}, "frequency_below_which_heat_is_carried_in_100_nm_grains_cm-1": {"50%": 57, "90%": 178}, "percent_of_heat_by_the_lowest_three_branches_in_100_nm_grains": 61, "lattice_thermal_diffusivity_mm2_per_s": 3.4, "isochoric_heat_capacity_MJ_per_m3_K": 1.63, "heat_carriers": {"median_free_path_nm": 89, "median_speed_km_per_s": 2.6, "median_lifetime_ps": 30, "percent_of_heat_capacity_that_carries_half_the_heat": 0.6}, "heat_carriers_along_the_best_direction": {"median_speed_km_per_s": 2.2, "median_lifetime_ps": 21, "percent_of_heat_capacity_that_carries_half_the_heat": 0.59}, "heat_carriers_along_the_worst_direction": {"median_speed_km_per_s": 1.7, "median_lifetime_ps": 83, "percent_of_heat_capacity_that_carries_half_the_heat": 0.06}, "frequency_below_which_heat_is_carried_cm-1": {"50%": 38, "90%": 138}, "percent_of_heat_by_frequency_cm-1": {"0 to 20": 16, "20 to 40": 36, "40 to 60": 20, "60 to 80": 11, "80 to 100": 2, "100 to 120": 1, "120 to 140": 3, "140 to 160": 3, "160 to 180": 1, "180 to 200": 0, "over 200": 5}, "percent_of_heat_by_branch": {"1": 23, "2": 27, "3": 28, "4": 6, "5": 2, "6": 1, "7 to 30": 14}, "modes_that_carry_the_most_heat": [{"branch": 3, "at": "q = (0, 1/3, 1/9)", "equivalent_wavevectors": 4, "frequency_cm-1": 35, "speed_km_per_s": 5.4, "lifetime_ps": 64, "percent_of_heat": 4.6}, {"branch": 3, "at": "q = (0, 0, 1/9)", "equivalent_wavevectors": 2, "frequency_cm-1": 35, "speed_km_per_s": 5.6, "lifetime_ps": 81, "percent_of_heat": 3.8}, {"branch": 3, "at": "q = (1/17, 1/3, 0)", "equivalent_wavevectors": 4, "frequency_cm-1": 33, "speed_km_per_s": 4.8, "lifetime_ps": 54, "percent_of_heat": 2.9}, {"branch": 3, "at": "q = (1/17, 0, 0)", "equivalent_wavevectors": 2, "frequency_cm-1": 30, "speed_km_per_s": 5.5, "lifetime_ps": 63, "percent_of_heat": 2.3}, {"branch": 2, "at": "q = (1/17, 1/3, 1/9)", "equivalent_wavevectors": 8, "frequency_cm-1": 30, "speed_km_per_s": 3.2, "lifetime_ps": 53, "percent_of_heat": 2.3}, {"branch": 2, "at": "q = (1/17, 0, 0)", "equivalent_wavevectors": 2, "frequency_cm-1": 15, "speed_km_per_s": 3.0, "lifetime_ps": 210, "percent_of_heat": 2.3}, {"branch": 3, "at": "q = (1/17, 1/3, 1/9)", "equivalent_wavevectors": 8, "frequency_cm-1": 43, "speed_km_per_s": 4.5, "lifetime_ps": 25, "percent_of_heat": 2.2}, {"branch": 1, "at": "q = (1/17, 1/3, 0)", "equivalent_wavevectors": 4, "frequency_cm-1": 16, "speed_km_per_s": 2.7, "lifetime_ps": 120, "percent_of_heat": 2.1}], "heat_capacity_weighted_anharmonic_linewidth_percent_of_frequency": 1.9, "cubic_forces_at_classical_thermal_displacements_percent_of_harmonic": 18, "four_phonon_percent_of_heat_carrying_phonons_scattering": 6, "tunnelling_percent_of_conductivity": 2}, "structure": {"cell": {"a": 3.763, "b": 19.274, "c": 6.139}, "sites": [["In", "4a", 0, 0.1665, 0], ["Al", "4a", 0, 0.3857, 0.0603], ["S", "4a", 0, 0.065, 0.7016], ["S", "4a", 0, 0.2808, 0.2391], ["S", "4a", 0, 0.3949, 0.6996]], "relaxed_in": "r²SCAN+rVV10", "starting_structure": "a calculated one from the Alexandria database"}, "ground_state": {"method": "r²SCAN+rVV10", "program": "dft", "energy_above_hull_meV_per_atom": 3, "magnetic_order": "none"}, "notes_on_the_results": {"notes": ["The conductivity would be 7% higher without four-phonon scattering, and 2% lower in the relaxation-time approximation.", "Our own correction for the longest sound waves, which phono3py's mesh samples poorly, gives 14% of the conductivity.", "The grains' walls are taken to scatter every phonon. The conductivity in grains includes 0.10 W/(m K) of tunnelling, which was calculated again with the walls' scattering added to the modes' widths. The values by axis within one grain include tunnelling.", "By the fitted force constants, the lowest optical mode at Γ is 46 cm⁻¹, moving the atoms mostly along a, with 64% of its kinetic energy on In and 29% on S (14% on S3); and the lowest mode of the waves that double the cell, at the zone-boundary point q = (1, 0, 0) ≡ (0, 1, 0), is 13 cm⁻¹, moving the atoms mostly along c, with 49% of its kinetic energy on In, 40% on S (14% on S2 and 13% on S3) and 11% on Al. Under 40 cm⁻¹ the fit can be off by tens of cm⁻¹, and can hide a weak instability. A mode can be low because its atoms are heavy, so these shares needn't show which atom is held most loosely.", "In its harmonic spectrum, by frozen waves, a mode at Γ or on the zone's boundary is too soft, beside the calculation's noise, to be sure of its frequency or that it's real."]}, "run_times": {"this_property": ["Drawing of randomly displaced supercells: 2 s on 4 vCPUs (AMD EPYC).", "r²SCAN+rVV10 single point, 146 runs: from 5 s (30 atoms, 12 k-points) to 19 s (50 atoms, 24 k-points) on 16 vCPUs (AMD EPYC), summing to 23 min.", "r²SCAN DFPT permittivity and Born charges with their ground state (10 atoms, 60 k-points, further k-points of its own for the field's response): 11 s on 16 vCPUs (AMD EPYC).", "phono3py and FourPhonon, phonon Boltzmann transport with three-phonon scattering and randomly sampled four-phonon processes, after a fit of force constants to given forces (10 atoms, 918 three-phonon q-points): 4.4 min on 16 vCPUs (AMD EPYC).", "Together these used 7.3 vCPU-hours."]}}